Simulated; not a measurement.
{"formula": "Zr9S2", "space_group": "I4_1/amd", "property": "vacancy", "of": {"defect": "Zr vacancy", "site": ["Zr", "16h", 0, 0.1039, 0.3009], "charge": 0}, "method": {"name": "r²SCAN supercell, relaxed in a fixed cell", "program": "dft", "known_error": "In 25 pure metals the vacancy's energy was 0.3 eV from the measured one on average and up to 1.1 eV off; no alloy or metallic compound was checked, and of magnetic compounds only two oxides, whose O vacancies were 0.3 and 0.9 eV too high."}, "notes": ["It is in a supercell of 88 atoms that repeats every 9.8 Å.", "In the compound the chemical potential of Zr is at most its element's, and wherever it is lower, the vacancy costs less by as much.", "An element's sites are numbered in the order in which the structure lists them."], "values": {"formation_energy_with_its_atom_put_in_its_element_eV": 2.19, "the_same_with_no_atom_moved_eV": 2.93, "element_as": "ω-Zr (space group P6/mmm, lower in r²SCAN than its usual form)", "change_of_net_moment_muB": 0.0}, "structure": {"origin_choice": 2, "cell": {"a": 9.814, "c": 19.215}, "sites": [["Zr", "8e", 0, 0.25, 0.0089], ["Zr", "16f", 0.1785, 0, 0], ["Zr", "16h", 0, 0.03, 0.8572], ["Zr", "16h", 0, 0.0782, 0.5702], ["Zr", "16h", 0, 0.1039, 0.3009], ["S", "16g", 0.2721, 0.5221, 0.875]], "relaxed_in": "r²SCAN", "starting_structure": "a measured one from the Crystallography Open Database"}, "ground_state": {"method": "r²SCAN", "program": "dft", "energy_above_hull_meV_per_atom": 0, "magnetic_order": "none"}, "notes_on_the_results": {"notes": ["Of the sites that DFT relaxed, the cheapest is Zr5.", "Relaxing moves the nearest atoms: 2 S by 0.15 Å outwards on average; 7 Zr by between 0.53 Å inwards and 0.08 Å outwards.", "A learned potential (PET-OMat) gave DFT its first guesses. It also pushed the atoms around this vacancy to look for other minima, and the lowest that it reached in that way led DFT to the same energy as another starting structure. From the undistorted crystal, DFT reached the same energy. Also relaxed: Zr1, 0.11 eV higher (its largest move is Zr's 0.21 Å); Zr2, 0.21 eV higher (its largest move is Zr's 0.15 Å); Zr3, 0.35 eV higher (its largest move is Zr's 0.13 Å); Zr4, 0.53 eV higher. Part of that comparison is only on the relaxation's coarser k-points."]}, "run_times": {"this_property": ["The learned potential PET-OMat, relaxations of a supercell with a vacancy (87 atoms, 5 defect positions): 5.2 min on 16 vCPUs (AMD EPYC).", "r²SCAN relaxation in a fixed cell, 10 runs (8 k-points): from 87 s (87 atoms, 6 steps) to 7.3 min (87 atoms, spin-polarised, 4 steps) on 16 vCPUs (AMD EPYC), summing to 26 min.", "r²SCAN single point, 26 runs: from 36 s (44 atoms, 144 k-points) to 9.8 min (87 atoms, 8 k-points, spin-polarised) on 16 vCPUs (AMD EPYC), summing to 1.7 h.", "r²SCAN single point (44 atoms, 16 k-points): 33 s on 4 vCPUs (AMD EPYC).", "Together these used 35 vCPU-hours.", "Its runs, timed or not, include those on the perfect crystal, but not any shared ones behind its element's energy."]}}